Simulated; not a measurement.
{"formula": "GdTaO4", "space_group": "Cmc2_1", "property": "orbital make-up of the electronic states", "method": {"name": "r²SCAN, with Löwdin's projections of the states", "program": "our DFT code", "known_error": "In our tests on 61 crystals, our DFT code and VASP agreed within 0.05 eV on a centre and 1 point on a share nine times in ten, but another choice of orbitals often changes a share by 10 to 60% of itself, and typically moves a centre by 0.1 eV, or by 0.3 for an early metal's d and 0.7 for a metal's p."}, "notes": ["Our DFT code projects the states on free atoms' orbitals, made orthogonal by Löwdin's method, and our own script averages over energy, so counts and shares are approximate.", "A shell's centre is the mean energy of the middle 80% of its filled states, over all its element's atoms, and its marks are the means around their 10% and 90% points. Its count includes its share of the bonds, so a formally empty shell has one too.", "What a shell has below the lowest energy that is counted, as in the 2s bands of N, O and F, is left out, so its count can be short.", "r²SCAN puts Gd's filled 4f states about 3 eV too high, and its empty ones too low.", "Energies are from the valence-band top, and states are counted down to −12 eV. A shell may have gaps between its marks, so its centre is a mean and needn't be a level. Weight in a distant band can pull a mark far out, and the centre too.", "The shares of the highest filled and the lowest empty state are means over any states that are degenerate with them. Those within 0.3 eV can differ, since a flatter band nearby can outweigh that state.", "The rest of the states lies in shells that aren't named, such as most elements' outer s, or in no orbital, as between the atoms. Most metals' empty p shells aren't projected on, so their neighbours' counts and shares take in part of that weight.", "The d shell of Gd is wide enough to take in part of the neighbours' states, so its weight in the filled states can be too high.", "These states are calculated without spin–orbit coupling, which would split Gd 4f and Ta 5d.", "The remaining notes are on the crystal's structure and ground state.", "In a wide-gap oxide of Ti, V, Nb, Ta, Mo or W, the gap in r²SCAN is typically 0 to 15% below the measured edge of absorption, by our tests.", "r²SCAN can choose the wrong magnetic order, or give one to a crystal that really has none."], "values": {"filled_shells": {"Gd 5d": {"electrons_per_atom": 1.1, "centre_eV": -2.63, "lower_mark_eV": -4.3, "upper_mark_eV": -0.9}, "Gd 4f": {"electrons_per_atom": 7.1, "centre_eV": -2.52, "lower_mark_eV": -2.9, "upper_mark_eV": -1.9}, "Ta 5d": {"electrons_per_atom": 2.3, "centre_eV": -3.68, "lower_mark_eV": -4.9, "upper_mark_eV": -1.7}, "O 2p": {"electrons_per_atom": 4.9, "centre_eV": -2.14, "lower_mark_eV": -4.4, "upper_mark_eV": -0.5}}, "shares_within_0.3_eV_of_the_valence_band_top_percent": {"O 2p": 93, "Gd 4f": 4, "Gd 5d": 1, "the rest": 1}, "shares_within_0.3_eV_of_the_conduction_band_bottom_percent": {"Ta 5d": 76, "Gd 4f": 10, "O 2p": 10, "Gd 5d": 3, "the rest": 2}, "shares_of_the_highest_filled_state_percent": {"O 2p": 93, "Gd 4f": 5, "Gd 5d": 1, "the rest": 1}, "shares_of_the_lowest_empty_state_percent": {"Ta 5d": 83, "O 2p": 10, "Gd 4f": 5, "Gd 5d": 1, "the rest": 1}}, "structure": {"cell": {"a": 3.88, "b": 14.958, "c": 5.468}, "sites": [["Gd", "4a", 0, 0.1865, 0], ["Ta", "4a", 0, 0.4152, 0.0564], ["O", "4a", 0, 0.0949, 0.6039], ["O", "4a", 0, 0.2995, 0.2739], ["O", "4a", 0, 0.3341, 0.7835], ["O", "4a", 0, 0.473, 0.398]], "relaxed_in": "r²SCAN", "starting_structure": "a calculated one from the Alexandria database"}, "ground_state": {"method": "r²SCAN", "program": "our DFT code", "energy_above_hull_meV_per_atom": 70, "magnetic_order": "antiferromagnetic"}, "repeats": [{"of": "the analysis of the shells", "report": ["Our own script projected VASP's r²SCAN states of our DFT code's structure on free atoms' orbitals, made orthogonal by Löwdin's method, so counts and shares are approximate.", "Filled states per atom, of the shells that this analysis covers, with their centre, and in brackets their mean energies around the 10% and the 90% mark: Gd 5d, 1.1 electrons at −2.61 eV (−4.31 to −0.89); Gd 4f, 7.1 electrons at −2.69 eV (−3.00 to −2.11); Ta 5d, 2.3 electrons at −3.67 eV (−4.84 to −1.73); O 2p, 4.9 electrons at −2.14 eV (−4.37 to −0.52).", "Energies are from the valence-band top, and states are counted down to −12 eV. A shell may have gaps between its marks, and a little weight in a distant band can pull either one far out. The d shell of Gd is wide enough to take in part of its neighbours' states, so its count can be too high."]}, {"of": "the analysis of the band edges", "report": ["Our own script projected VASP's r²SCAN states of our DFT code's structure on free atoms' orbitals, made orthogonal by Löwdin's method, so counts and shares are approximate.", "States within 0.3 eV of the valence-band top: 94% O 2p, 3% Gd 4f and 1% Gd 5d. The highest filled state itself is 94% O 2p, 4% Gd 4f and 1% Gd 5d.", "States within 0.3 eV of the conduction-band bottom: 60% Ta 5d, 28% Gd 4f, 8% O 2p and 3% Gd 5d. The lowest empty state itself is 81% Ta 5d, 10% O 2p, 8% Gd 4f and 1% Gd 5d.", "The analysis covers only Gd 5d, Gd 4f, Ta 5d and O 2p, so any other shell, such as the s of Gd and Ta, counts among the other orbitals, however large its part."]}], "notes_on_the_results": {"notes": ["The remaining notes are on the crystal's structure and ground state.", "The crystal lies 70 meV per atom above another structure of this formula, one from the Materials Project in space group P2/c."]}, "run_times": {"this_property": ["Our DFT code, r²SCAN single point with density of states (12 atoms, 245 k-points, 2,250-point k-mesh for the density of states, spin-polarised): 2.5 min on 16 vCPUs (AMD EPYC)."]}}